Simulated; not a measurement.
{"formula": "NbPd3", "space_group": "I4/mmm", "property": "vacancy", "of": {"defect": "Nb vacancy", "charge": 0}, "method": {"name": "r²SCAN supercell, relaxed in a fixed cell", "program": "dft", "known_error": "In 25 pure metals the vacancy's energy was 0.3 eV from the measured one on average and up to 1.1 eV off; no alloy or metallic compound was checked, and of magnetic compounds only two oxides, whose O vacancies were 0.3 and 0.9 eV too high."}, "notes": ["It is in a supercell of 64 atoms that repeats every 11.0 Å.", "In the compound the chemical potential of Nb is at most its element's, and wherever it is lower, the vacancy costs less by as much."], "structure": {"cell": {"a": 3.901, "c": 8.027}, "sites": [["Nb", "2a", 0, 0, 0], ["Pd", "2b", 0, 0, 0.5], ["Pd", "4d", 0, 0.5, 0.25]], "relaxed_in": "r²SCAN", "starting_structure": "a measured one from the Crystallography Open Database"}, "values": {"formation_energy_with_its_atom_put_in_its_element_eV": 2.56, "the_same_with_no_atom_moved_eV": 2.64, "element_as": "bcc Nb (space group Im-3m)", "change_of_net_moment_muB": 0.0}, "ground_state": {"method": "r²SCAN", "program": "dft", "energy_above_hull_meV_per_atom": 0, "magnetic_order": "none"}, "notes_on_the_results": {"notes": ["Relaxing moves the nearest atoms: 12 Pd by 0.01 Å outwards on average.", "A learned potential (PET-OMat) gave DFT its first guess, and found no other low minimum by pushing the atoms around this vacancy."]}, "run_times": {"this_property": ["The learned potential PET-OMat, relaxations of a supercell with a vacancy (63 atoms, 1 defect position): 25 s on 16 vCPUs (Intel Xeon).", "r²SCAN relaxation in a fixed cell, 2 runs (16 k-points): 2.1 min (63 atoms, 3 steps) and 2.1 min (64 atoms, 4 steps) on 16 vCPUs.", "r²SCAN single point, 4 runs (63 atoms): from 48 s (16 k-points) to 5.5 min (144 k-points) on 16 vCPUs, summing to 13 min.", "r²SCAN single point, 2 runs (4 atoms): 2 s (256 k-points) and 6 s (2,304 k-points) on 4 vCPUs (AMD EPYC).", "Together these used 4.7 vCPU-hours.", "Its runs, timed or not, include those on the perfect crystal, but not any shared ones behind its element's energy."]}}